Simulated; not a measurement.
{"film": "amorphous La₂O₃", "guest": "Rb", "charge": "+1", "method": "Plane-wave PAW DFT in our DFT code, at Γ, in fixed periodic cells with one added atom of the guest. Many starts were proposed by a learned potential, and r²SCAN found every structure here, with a cutoff of 330 eV, coarse grids and a held total spin. Energies are single points at those structures, with a free spin and the program's search for lower electronic states, in r²SCAN, r²SCAN+rVV10 and PBEsol at 570 eV, and in HSE06 and DD-PBE0 at 510 eV. (The cutoffs are smooth, and the program's warnings quote their upper ends, 10% higher.) Another method may prefer another site, spin or path than r²SCAN's. DD-PBE0 is PBE0 with 1/ε∞ of exact exchange, here 0.24. A full shell with a wide gap was tested for a magnetic state only in r²SCAN. There is no spin–orbit coupling, and no thermal or zero-point term. A cell's highest filled and lowest empty Kohn–Sham levels are given where they lie at the guest, shifted for its images, which can put them outside the gap.", "cells": "The film is modelled by 6 periodic cells, with no surface, which were chosen from 9 for a low energy and a wide gap. First the learned potential PET-MAD-S 1.6 quenched them from the melt at a median rate of about 400 K/ps, with springs to keep hot anions from pairing. r²SCAN, in an earlier build of our DFT code, then aged each by keeping whichever of over 100 local disturbances lowered it, and r²SCAN+rVV10 relaxed it to zero stress. This record uses 2 of them. Cell 2 is left out, as its film partly crystallised during the searches.", "check_against_measurements": "This film and charge haven't been checked. In the method's main check, which it missed, singly charged ions' barriers in SiO₂ and As₂Se₃ were about a quarter too low. Six looser comparisons were from 56% too low to 31% too high, and four disputed or doubtful measurements were missed by factors of 2 to 9.", "known_errors": "Cells' barriers scatter by a median 21% of their mean. A missed chain leaves a barrier too high, and a missed site too low. Searched twice as hard from another seed, 11 barriers under 2.8 eV moved by a mean of 7% (37% at worst). Higher ones are usually too high: 11 moved by a mean of 12% (39% at worst), mostly downwards. The RPA, at r²SCAN's structures, differed from 113 full shells' barriers by a mean of 4%, and VASP's r²SCAN from 14 barriers by 1%. In cells four times as large, 9 barriers at charge +1 moved by a mean of 1.4%, and 3 other saddles weren't found again. Real films have rarer and deeper traps, and other defects, than a few small cells do.", "film_alone": {"atoms_in_a_cell": {"La": 42, "O": 63}, "density_g_per_cm3": 6.2, "r²SCAN_permittivity_at_Γ_as_a_median_of_three_cells": {"static": 26.45, "optical": 4.24}, "gap_at_Γ_eV": {"r²SCAN": 3.77, "r²SCAN+rVV10": 3.68, "PBEsol": 3.3, "HSE06": 4.79, "DD-PBE0": 5.44}}, "definitions": "A cell's barrier is the highest top on the lowest chain of hops found that takes the guest from its lowest site to a site at least 10 Å away, and counts from the lowest site. The search, in r²SCAN, pulled the guest from the low sites in many directions, ran elastic bands between some of them, converged the saddles that mattered, and relaxed to both sides of each. The other methods were run only at the first site and r²SCAN's one or two highest tops, so they can miss their own highest. It's that atom's own barrier, with no field and no other defect. The charge is the whole cell's, and the barrier has no correction for its images. The film's strain energy is that of its atoms as they stand, with the guest taken away, over the untouched film. Its lasting change compares the last site with the first, each emptied and relaxed. Two of the film's atoms count as bonded up to 0.33 Å over their covalent radii's sum, unless both are Si, Ge, B or P and they share two or more N, O or C neighbours. A bond is listed as broken or made only if their distance also changes by over 0.5 Å, and a metal's contacts with metals, Si or Ge aren't listed.", "this_charge's_mean_energy_over_the_stablest_at_mid-gap_eV": {"r²SCAN": 0.0, "HSE06": 0.0}, "mean_barrier_eV": {"r²SCAN": 2.59, "r²SCAN+rVV10": 2.57, "PBEsol": 2.59, "HSE06": 2.79, "DD-PBE0": 2.78}, "methods_spread_percent_of_r²SCAN's": 8, "methods_agree_on_the_cells'_order": true, "rates": {"about": "log₁₀ of the rate a second of such a move, from each method's mean barrier, with an assumed prefactor of 10¹³ a second, no field, and the film and the charge unchanged. An error of 0.2 eV is 1.5 powers of ten at 400 °C.", "100 °C": {"r²SCAN": -22.0, "r²SCAN+rVV10": -21.7, "PBEsol": -22.0, "HSE06": -24.7, "DD-PBE0": -24.5, "r²SCAN's_slowest_and_fastest_cells": [-25.5, -18.5]}, "400 °C": {"r²SCAN": -6.4, "r²SCAN+rVV10": -6.2, "PBEsol": -6.4, "HSE06": -7.9, "DD-PBE0": -7.8, "r²SCAN's_slowest_and_fastest_cells": [-8.3, -4.5]}}, "by_cell": {"cell 1": {"search": "5 paths that a learned potential proposed, 129 pulls and 4 bands met 83 sites and 22 converged saddles, in 9,618 force calls, of which the last 4,913 gained little or nothing.", "barrier_eV": {"r²SCAN": 2.85, "r²SCAN+rVV10": 2.83, "PBEsol": 3.05, "HSE06": 3.16, "DD-PBE0": 3.14}, "r²SCAN": {"lowest_site": {"film's_bonds_changed": {"broken": {"La–O": 17}, "made": {"La–O": 21}}, "neighbours_Å": "O 2.67, O 2.68, O 2.80, O 3.15, O 3.20, O 3.23, La 3.59", "guest's_Bader_charge_e": 0.81, "cell's_moment_μB": 0, "film's_strain_energy_eV": 1.17, "atoms_within_3.6_Å_of_the_guest_xyz": "O 2.10 -0.69 1.50; O -2.62 0.56 -0.06; O -0.09 1.93 -2.03; O -0.81 0.34 3.03; O 1.11 -2.75 -1.21; O 2.93 0.93 -0.96; La 2.61 -1.13 -2.19"}, "highest_top": {"distance_from_the_lowest_site_Å": 8.2, "film's_bonds_changed_since_then": {"broken": {"La–O": 28}, "made": {"La–O": 24}}, "neighbours_Å": "O 2.65, O 2.73, O 2.80, La 2.92, La 2.97, O 3.00, O 3.00, O 3.00, O 3.06, La 3.07, La 3.27", "guest's_Bader_charge_e": 0.78, "cell's_moment_μB": 0, "film's_strain_energy_eV": 2.31, "atoms_within_3.6_Å_of_the_guest_xyz": "O -0.52 2.59 -0.25; O -2.70 -0.34 0.16; O -0.36 -2.76 -0.28; La 2.26 -1.84 0.11; La -2.23 1.31 -1.46; O 2.91 0.54 -0.47; O 0.16 1.07 -2.80; O 0.79 -1.84 2.23; O -1.10 0.91 2.71; La -1.54 -1.95 1.81; La 1.66 2.49 -1.33; La 0.30 2.86 1.93; O -2.20 -1.03 -2.52"}, "hops": [{"top_eV": 2.21, "neighbours_at_the_top_Å": "O 2.65, O 2.71, O 2.81, O 2.85, O 3.11, La 3.17, O 3.19, La 3.22, O 3.36, La 3.53", "next_site_eV": 1.01, "neighbours_there_Å": "O 2.70, O 2.72, O 2.77, O 2.78, O 2.85, O 3.08, La 3.10, La 3.18, La 3.23, La 3.36, O 3.37", "guest_moves_Å": 5.0, "film's_largest_move_Å": 2.0, "lesser_sites_passed": 6}, {"top_eV": 2.82, "neighbours_at_the_top_Å": "O 2.47, O 2.73, O 2.75, La 2.95, O 2.97, O 3.04, O 3.06, O 3.27, La 3.45", "next_site_eV": 1.48, "neighbours_there_Å": "O 2.59, O 2.60, O 2.77, O 2.84, O 2.91, O 2.95, La 2.99, La 3.07, O 3.10, O 3.17, La 3.30", "guest_moves_Å": 5.4, "film's_largest_move_Å": 2.6, "lesser_sites_passed": 4}, {"top_eV": 2.82, "neighbours_at_the_top_Å": "O 2.48, O 2.69, O 2.70, O 2.78, O 2.83, O 2.94, La 2.99, O 3.05, La 3.09", "next_site_eV": 2.1, "neighbours_there_Å": "O 2.67, O 2.73, O 2.75, O 2.77, O 2.81, O 3.01, O 3.13, La 3.19, La 3.21, La 3.27", "guest_moves_Å": 2.5, "film's_largest_move_Å": 2.0, "lesser_sites_passed": 1}, {"top_eV": 2.55, "neighbours_at_the_top_Å": "O 2.67, O 2.75, O 2.78, O 2.79, O 2.99, O 3.06, La 3.17, La 3.24, La 3.27, O 3.29, O 3.37", "next_site_eV": 2.39, "neighbours_there_Å": "O 2.60, O 2.67, O 2.81, O 2.85, O 2.95, La 3.04, La 3.08, O 3.10, La 3.31, O 3.37, O 3.37", "guest_moves_Å": 0.8, "film's_largest_move_Å": 1.5, "lesser_sites_passed": 3}, {"top_eV": 2.85, "neighbours_at_the_top_Å": "O 2.65, O 2.73, O 2.80, La 2.92, La 2.97, O 3.00, O 3.00, O 3.00, O 3.06, La 3.07, La 3.27", "next_site_eV": 2.37, "neighbours_there_Å": "O 2.54, O 2.58, O 2.85, O 2.85, O 2.99, La 3.06, O 3.08, La 3.19, La 3.21, La 3.29, O 3.31", "guest_moves_Å": 3.0, "film's_largest_move_Å": 1.6, "lesser_sites_passed": 1}, {"top_eV": 2.6, "neighbours_at_the_top_Å": "O 2.52, O 2.52, O 2.83, O 2.90, O 2.92, La 2.98, O 3.00, O 3.09, La 3.17, La 3.33", "next_site_eV": 2.08, "neighbours_there_Å": "O 2.56, O 2.58, O 2.67, O 2.92, La 2.99, O 3.03, O 3.08, O 3.12, La 3.19, La 3.30", "guest_moves_Å": 1.4, "film's_largest_move_Å": 1.9, "lesser_sites_passed": 3}], "film's_bonds_changed_at_the_end": {"broken": {"La–O": 26}, "made": {"La–O": 24}}, "lasting_change_in_the_film_eV": 0.13}}, "cell 3": {"search": "113 pulls and 10 bands met 59 sites and 6 converged saddles, in 6,687 force calls, of which the last 3,974 gained little or nothing.", "barrier_eV": {"r²SCAN": 2.34, "r²SCAN+rVV10": 2.31, "PBEsol": 2.13, "HSE06": 2.41, "DD-PBE0": 2.41}, "r²SCAN": {"lowest_site": {"film's_bonds_changed": "none", "neighbours_Å": "O 2.54, O 2.74, O 2.79, O 2.88, O 3.12, La 3.24, La 3.28", "guest's_Bader_charge_e": 0.79, "cell's_moment_μB": 0, "film's_strain_energy_eV": 0.71, "atoms_within_3.6_Å_of_the_guest_xyz": "O 0.68 -1.62 1.84; O -1.70 2.14 -0.18; O 1.82 2.06 0.47; O -1.85 -1.65 -1.46; O 1.69 -0.88 -2.48; La 2.82 0.85 -1.34; La -2.43 0.68 -2.09; O -0.94 1.79 2.85; O -2.67 -0.74 2.24"}, "highest_top": {"distance_from_the_lowest_site_Å": 7.4, "film's_bonds_changed_since_then": {"broken": {"La–O": 6}, "made": {"La–O": 8}}, "neighbours_Å": "O 2.49, O 2.57, O 2.69, O 2.86, La 3.06, La 3.14, La 3.19, La 3.26, O 3.31, O 3.33, O 3.42", "guest's_Bader_charge_e": 0.78, "cell's_moment_μB": 0, "film's_strain_energy_eV": 2.12, "atoms_within_3.6_Å_of_the_guest_xyz": "O 1.23 0.39 2.13; O 1.60 1.09 -1.70; O -0.93 -1.69 -1.88; O -1.95 -0.84 1.91; La -1.71 -2.52 0.33; La 2.62 1.62 0.61; La -0.44 0.22 -3.15; La -3.14 0.75 0.45; O 0.56 -3.26 -0.10; O -2.35 1.26 -1.99; O -1.91 2.30 1.66; La -0.64 0.72 3.40; O 3.46 -0.75 0.19"}, "hops": [{"top_eV": 1.47, "neighbours_at_the_top_Å": "O 2.49, O 2.63, O 2.66, O 2.70, La 2.98, La 3.06, O 3.22, La 3.29", "next_site_eV": 0.77, "neighbours_there_Å": "O 2.80, O 2.85, O 2.92, O 2.96, O 3.02, O 3.06, La 3.13, La 3.25, O 3.31, La 3.34, O 3.35", "guest_moves_Å": 3.4, "film's_largest_move_Å": 1.5, "lesser_sites_passed": 1}, {"top_eV": 1.44, "top_is": "the highest point of a pull or a band, as no saddle converged", "neighbours_at_the_top_Å": "O 2.67, O 2.73, O 2.88, O 3.09, La 3.10, O 3.17, O 3.27, La 3.34, O 3.36", "next_site_eV": 1.21, "neighbours_there_Å": "O 2.82, O 2.83, O 2.93, O 2.95, O 3.03, O 3.11, O 3.12, La 3.24, La 3.29", "guest_moves_Å": 0.2, "film's_largest_move_Å": 1.0}, {"top_eV": 1.41, "neighbours_at_the_top_Å": "O 2.75, O 2.75, O 2.79, O 2.95, O 2.98", "next_site_eV": 1.26, "neighbours_there_Å": "O 2.63, O 2.73, O 2.73, O 2.90, O 3.20", "guest_moves_Å": 1.2, "film's_largest_move_Å": 1.9}, {"top_eV": 2.34, "neighbours_at_the_top_Å": "O 2.49, O 2.57, O 2.69, O 2.86, La 3.06, La 3.14, La 3.19, La 3.26, O 3.31, O 3.33, O 3.42", "next_site_eV": 1.45, "neighbours_there_Å": "O 2.65, O 2.77, O 2.78, O 2.79, O 2.99, La 3.24, La 3.28, O 3.29, La 3.33", "guest_moves_Å": 5.6, "film's_largest_move_Å": 2.7, "lesser_sites_passed": 1}], "film's_bonds_changed_at_the_end": {"broken": {"La–O": 10}, "made": {"La–O": 15}}, "lasting_change_in_the_film_eV": 0.58}}}, "doubts": ["Some of these results are doubtful; see the notes after them."], "notes_on_the_results": {"doubts": ["In cell 1 the guest leaves the film damaged, so a lower way probably exists, which may be a collective one.", "In cell 3 the guest leaves the film damaged, so a lower way probably exists, which may be a collective one."]}, "run_times": ["further relaxations at one charge, in r²SCAN at the searches' cutoff, in our DFT code, 2 runs (106 atoms): 105 to 124 s each on one H100.", "a stretch of the search for hops, in r²SCAN at the searches' cutoff, in our DFT code, 3 runs (106 atoms): 377 to 799 s each on one H100.", "searches for saddles and their ends with a learned potential, and not DFT, 2 runs (106 atoms): 671 to 707 s each on one shared H100.", "saddles from proposed paths, in r²SCAN at the searches' cutoff, in our DFT code (106 atoms): 220 s on one H100.", "single points in r²SCAN, with the search for lower states, in our DFT code, 8 runs (105 to 106 atoms): 231 to 812 s each on 8 vCPUs (AMD EPYC 9755).", "single points in r²SCAN, then r²SCAN+rVV10, then PBEsol, with the search for lower states, in our DFT code, 5 runs (106 atoms): 153 to 203 s each on 8 vCPUs (AMD EPYC 9755).", "single points in HSE06, then DD-PBE0, with the search for lower states, in our DFT code, 5 runs (106 atoms): 16 to 23 s each on one H100.", "relaxations of the film with the guest taken out, in r²SCAN at the searches' cutoff, in our DFT code, 2 runs (105 atoms): 1,048 to 1,434 s each on 4 vCPUs (AMD EPYC 9755)."]}